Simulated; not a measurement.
{"formula": "Ag6IrF12", "space_group": "R-3", "property": "band gap", "method": {"name": "HSE06, without phonons or spin–orbit coupling", "program": "dft", "known_error": "In our tests HSE06 and r²SCAN disagreed on which magnets are half-metals, as on Co₂MnSi and Co₂FeSi, and we have no test of one spin's gap against measurement."}, "notes": ["HSE06 exaggerates a metal's splitting of the spins, and can make a half-metal of one that really has no such gap, or no moments.", "The calculation keeps the crystal's symmetry, so it could miss a gap that needs orbitals or charges to order, or atoms to pair.", "Spin–orbit coupling, which is left out, can open a gap in a partly filled 4d or 5d shell.", "An atomic sphere holds only a third to three quarters of a 4d or 5d ion's spin.", "The remaining notes are on the crystal's structure and ground state.", "Without a U, r²SCAN can turn an insulating oxide or halide with moments into a metal.", "The magnetic orders were compared without spin–orbit coupling, which is strong on Ir, and can change which is lowest.", "r²SCAN can give a metal moments that are too large, or that the real one lacks, and can choose the wrong order."], "caution": "Some of these results are doubtful; see the notes after them.", "values": {"band_gap_eV": 0.0, "gap_of_one_spin_eV": 3.74, "sizes_of_the_largest_moments_within_atomic_spheres_μB": {"Ir": 0.55, "Ag": 0.22}}, "structure": {"cell": {"a": 10.037, "c": 9.741}, "sites": [["Ag", "18f", 0.0386, 0.2497, 0.6487], ["Ir", "3a", 0, 0, 0], ["F", "18f", 0.0197, 0.2273, 0.395], ["F", "18f", 0.0559, 0.1841, 0.8932]], "relaxed_in": "r²SCAN", "starting_structure": "a calculated one from the Open Quantum Materials Database"}, "ground_state": {"method": "r²SCAN", "program": "dft", "energy_above_hull_meV_per_atom": 0, "band_gap_eV": 0.0, "band_gap_with_spin_orbit_eV": 0.0, "magnetic_order": "ferromagnetic", "kind_of_order_is_decided_in_this_method": false}, "notes_on_the_results": {"notes": ["It is a half-metal in HSE06: the majority spin has a gap of 3.74 eV, with the Fermi level about 1.0 eV above the gap's lower edge.", "HSE06's state is the lower of two that were found with the d or f orbitals filled differently, by 6 meV per atom.", "In r²SCAN it is a half-metal too.", "The remaining notes are on the crystal's structure and ground state.", "The magnetic order is undecided, since the lowest states are too close to rank with confidence.", "The Ir ions lie on a symmetry axis and, by a rough count from the net moment, may have their d level partly filled, and no run started from a Jahn–Teller distortion that alternates from ion to ion. So r²SCAN could have missed a gap that needs such a distortion, or an order of the orbitals or charges.", "Spin–orbit coupling takes the ground state's largest spin moment from 0.50 to 0.25 μB."]}, "run_times": {"this_property": ["HSE06 single point with band energies (19 atoms, 54 k-points, bands at 6 k-points, spin-polarised): 91 s on 16 vCPUs (AMD EPYC).", "PBEsol+U single point (19 atoms, 3×3×3 k-mesh, spin-polarised): 27 s on 4 vCPUs (Intel Xeon Platinum 8488C).", "PBEsol+U single point (19 atoms, 3×3×3 k-mesh, spin-polarised): 6 s on one H100 GPU.", "PBEsol+U search for the lowest filling of the orbitals (19 atoms, 3×3×3 k-mesh, spin-polarised, light settings): 7.9 min on 4 vCPUs (Intel Xeon Platinum 8488C).", "PBEsol+U single point, 5 runs (19 atoms, 3×3×3 k-mesh, spin-polarised): 9 to 77 s each on 4 vCPUs, summing to 3.1 min.", "HSE06 single point with band energies (19 atoms, 54 k-points, bands at 6 k-points, spin-polarised): 3.4 min on 16 vCPUs (AMD EPYC).", "Together these used 2.1 vCPU-hours and 6 s of an H100."]}}